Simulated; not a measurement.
{"formula": "Cs2PuO2Cl4", "space_group": "C2/m", "property": "relaxed structure and formation energy", "method": {"name": "r²SCAN+rVV10", "program": "dft", "known_error": "On compounds of Pa to Cm in our tests, with or without rVV10, it missed over 50 measured formation enthalpies by 0.07 to 0.08 eV per atom and 147 volumes by 2.2% on average."}, "notes": ["A learned potential took the relaxation's first steps, and DFT finished it. No distortion of lower symmetry was looked for, except any that an order of spins or orbitals brings, so the crystal may be unstable against one.", "The values with spin–orbit coupling rest on a further run, with no atom moved and the spins started along c. All the others leave it out. With Pa to Cm we haven't tested the coupling's effect on the formation energy, which can differ much between functionals.", "The hull is built from a list of measured and predicted phases of these elements, in the same method. Most of those were relaxed by a learned potential and then loosely by DFT, which in a few left the potential's cell as it was.", "In our tests the cohesive energies of Th to Cm missed by up to 1 eV per atom.", "The density takes Pu's mass number as 244.", "Our list of phases has no other structure of this formula, so none was compared.", "A partly filled 5f shell has several states in r²SCAN, and a calculation can end in one that is up to 0.1 eV per atom above the lowest, with another gap and another ranking of the magnetic orders.", "The moments on plutonium are the spins alone, without the orbital moment, which opposes the spin and is usually as large or larger. The real moments on plutonium, and their order, may be quite different, or they may vanish.", "Plutonium has no stable isotope, so this crystal is radioactive.", "r²SCAN+rVV10 can choose the wrong magnetic order, or give one to a crystal that really has none."], "caution": "Some of these results are doubtful; see the notes after them.", "structure": {"cell": {"a": 11.721, "b": 7.63, "c": 5.769, "beta": 99.93}, "sites": [["Cs", "4i", 0.3371, 0, 0.6833], ["Pu", "2a", 0, 0, 0], ["O", "4i", 0.115, 0, 0.2365], ["Cl", "8j", 0.1018, 0.2526, 0.7914]], "relaxed_in": "r²SCAN+rVV10", "before_relaxation": {"source": "a measured one from the Crystallography Open Database", "space_group": "C2/m", "cell": {"a": 11.785, "b": 7.693, "c": 5.728, "beta": 97.86}, "sites": [["Cs", "4i", 0.3407, 0, 0.6925], ["Pu", "2a", 0, 0, 0], ["O", "4i", 0.1156, 0, 0.2271], ["Cl", "8j", 0.1038, 0.2502, 0.7875]]}}, "values": {"formation_energy_eV_per_atom": -2.383, "energy_above_hull_meV_per_atom": 0, "cohesive_energy_eV_per_atom": 4.18, "band_gap_eV": 1.29, "gap_is_direct": false, "least_direct_gap_eV": 1.4, "density_g_per_cm3": 4.47, "volume_Å3_per_atom": 28.23, "magnetic_order": "ferromagnetic", "kind_of_order_is_decided_in_this_method": false, "net_moment_μB_per_formula_unit": 2.0, "formation_energy_with_spin_orbit_eV_per_atom": -2.415, "band_gap_with_spin_orbit_eV": 1.23, "dimensions_of_bonding": 3, "is_polar": false, "nearest_neighbours_Å": {"Pu–O": 1.74, "Pu–Cl": 2.66, "Cs–O": 3.33}, "neighbours": {"Cs": "3 O (1 at 3.33 and 2 at 3.87 Å) and 8 Cl at 3.50 to 3.59 Å [1 more O at 4.45 Å]", "Pu": "2 O at 1.74 Å (180° apart) and 4 Cl at 2.66 Å [PuO₂Cl₄ octahedron, uneven bonds]", "O": "1 Pu at 1.74 Å and 3 Cs (1 at 3.33 and 2 at 3.87 Å)", "Cl": "1 Pu at 2.66 Å and 4 Cs at 3.50 to 3.59 Å"}, "lowest_mixture_of_other_formulas": [{"formula": "CsCl3", "space_group": "Pnma", "share_of_atoms": 0.444, "formation_energy_eV_per_atom": -1.332, "structure_is_by_analogy": true}, {"formula": "PuO2", "space_group": "Fm-3m", "share_of_atoms": 0.333, "formation_energy_eV_per_atom": -3.627, "structure_is_from": "the Materials Project"}, {"formula": "CsCl", "space_group": "Pm-3m", "share_of_atoms": 0.222, "formation_energy_eV_per_atom": -2.341, "structure_is_from": "the Materials Project"}], "energy_above_that_mixture_meV_per_atom": -62}, "measured": ["Measured at 100 K: a = 11.785 Å, b = 7.693 Å, c = 5.728 Å and β = 97.86° (Schnaars and Wilson, Inorganic Chemistry, 2013; COD 4337001). The relaxed volume is 1.2% smaller. In the measured cell, the relaxed fractional coordinates put every atom within 0.07 Å of its measured place.", "Measured: volume 28.58 Å³/atom (100 K, diffraction).", "Measured: volume 29.50 Å³/atom (141 K, diffraction)."], "notes_on_the_results": {"notes": ["Another state ties with parallel spins, which are shown by convention.", "The lowest orders that were compared lie within 1 meV per magnetic atom of each other, so in this method the crystal would order only below about 10 K, if at all, unless other pairs of spins couple more strongly.", "The formation energy is relative to bcc Cs, distorted δ-Pu (not its usual form, antiferromagnetic in r²SCAN+rVV10, unlike the real metal), O₂ molecules and Cl₂ molecules.", "The magnetic order is undecided, since the lowest states are too close to rank with confidence.", "The gap depends on the order: in r²SCAN+rVV10 and on the same k-points, another state, with opposed spins and no net moment, has a gap that is 0.09 eV wider.", "The band gap is indirect, from the zone-boundary point k = (0, 0, 0.5) to the zone-boundary point k = (0.5, 0.5, 0). Both edges of the gap belong to the majority spin. The least direct gap within one spin lies at the zone-boundary point k = (0, 0, 0.5). r²SCAN puts the filled 5f levels of plutonium too high and the empty ones too low, so the real gap may be much wider than r²SCAN's, as it was by 1.5 to 2 eV in our tests of three dioxides. Here k is in the reciprocal axes of the conventional cell."]}, "run_times": {"relaxation_and_ground_state": ["r²SCAN+rVV10 single point, 7 runs (9 atoms): from 9 s (36 k-points, light settings) to 44 s (36 k-points, spin-polarised) on 4 vCPUs (AMD EPYC), summing to 2.9 min.", "r²SCAN+rVV10 single point, 14 runs (spin-polarised): from 18 s (18 atoms, 18 k-points, light settings) to 57 s (18 atoms, 96 k-points) on 16 vCPUs, summing to 7.4 min.", "r²SCAN+rVV10 relaxation (9 atoms, 36 k-points, spin-polarised, 7 steps): 66 s on 16 vCPUs (AMD EPYC).", "r²SCAN+rVV10 single point with band energies, 2 runs (9 atoms, 192 k-points, spin-polarised): 20 s (bands at 27 k-points) and 42 s (bands at 84 k-points) on 16 vCPUs (AMD EPYC).", "r²SCAN+rVV10+SOC single point with band energies (9 atoms, 24 k-points, bands at 15 k-points): 67 s on 16 vCPUs (Intel Xeon).", "Together these used 3.0 vCPU-hours."]}}